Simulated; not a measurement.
{"material": "amorphous Al₅₄Hf₄₆ oxynitride with 31% N", "nominal_atomic_percent": {"Al": 21.62, "Hf": 18.42, "N": 18.59, "O": 41.38}, "how_its_cells_were_made": "The learned potential PET-MAD-S 1.6 cooled 6 melts of about 100 atoms (starting temperature 4000 to 4400 K) at 89 to 98 K/ps, with its pressure corrected to DFT's, to 45% of their starting temperature, and then to 300 K in a few ps. VASP, in r²SCAN+rVV10 without spin, then relaxed each glass's atoms and volume at 0 K. Springs kept the hot anions from pairing. So fast a quench leaves more disorder than a real glass has, and the composition may really crystallise or unmix.", "cell": "Number 2 of 6. One cell's values scatter about the glass's.", "atoms_in_the_cell": {"Al": 22, "Hf": 18, "N": 18, "O": 42}, "structure": {"method": "A learned potential's quench, last relaxed in r²SCAN+rVV10 by our DFT code.", "cubic_cell_side_angstrom": 10.562, "positions_angstrom": {"Al": [[10.25, 2.14, 1.99], [9.14, 2.33, 9.06], [8.18, 0.2, 6.37], [9.56, 8.29, 2.28], [2.68, 9.04, 6.77], [0.77, 9.62, 1.22], [10.28, 0.64, 4.34], [0.44, 0.71, 7.35], [2.46, 5.08, 0.47], [8.4, 0.24, 1.5], [5.06, 10.25, 5.54], [6.51, 1.92, 7.21], [5.03, 3.18, 9.27], [1.35, 6.6, 8.42], [7.21, 1.5, 3.83], [1.94, 8.91, 4.22], [7.63, 6.59, 2.06], [2.2, 1.4, 3.1], [1.14, 6.57, 2.97], [10.05, 8.57, 6.23], [7.38, 4.36, 4.32], [3.76, 2.63, 5.61]], "Hf": [[2.79, 5.4, 5.14], [3.9, 0.65, 8.18], [4.53, 3.25, 2.33], [5.74, 5.88, 10.27], [7.53, 3.32, 1.12], [4.45, 7.0, 2.58], [5.09, 10.1, 2.3], [9.75, 8.68, 9.48], [3.15, 8.44, 10.18], [10.04, 5.33, 0.14], [6.23, 8.21, 7.93], [8.81, 5.63, 7.5], [7.16, 7.69, 4.87], [5.63, 5.17, 7.1], [0.07, 3.57, 5.05], [7.09, 0.33, 9.72], [1.52, 3.71, 8.02], [2.68, 1.5, 0.33]], "N": [[4.83, 1.41, 6.35], [6.62, 10.53, 1.19], [8.16, 1.19, 7.95], [1.42, 5.07, 9.54], [3.81, 1.18, 1.99], [7.68, 9.04, 9.01], [1.04, 0.94, 1.37], [5.6, 3.69, 0.42], [9.48, 9.49, 0.92], [0.71, 8.38, 2.87], [10.01, 6.75, 8.82], [3.31, 10.4, 9.95], [6.61, 3.11, 3.07], [8.94, 1.1, 3.04], [5.58, 1.38, 9.01], [8.48, 1.67, 0.15], [1.13, 8.46, 10.39], [8.76, 7.28, 6.18]], "O": [[2.14, 3.31, 6.07], [2.09, 0.17, 7.19], [7.67, 5.31, 0.66], [4.07, 5.07, 3.22], [6.95, 6.19, 8.47], [5.46, 8.33, 3.67], [6.77, 9.53, 6.1], [2.71, 7.11, 3.91], [2.48, 7.94, 8.18], [0.35, 2.04, 8.57], [3.78, 6.24, 0.63], [9.04, 3.98, 4.14], [2.9, 3.48, 1.02], [1.18, 5.66, 1.5], [1.01, 5.25, 4.24], [7.35, 4.77, 6.06], [6.09, 7.07, 1.35], [5.83, 0.35, 3.98], [9.74, 3.69, 1.31], [0.7, 2.42, 3.46], [4.43, 4.3, 5.75], [9.37, 6.69, 1.58], [7.01, 5.94, 3.63], [1.41, 0.08, 4.03], [10.23, 9.68, 7.72], [5.01, 7.67, 9.4], [3.14, 2.58, 8.89], [3.65, 8.67, 1.7], [9.35, 9.93, 5.27], [8.07, 8.15, 3.12], [1.2, 8.42, 5.81], [10.33, 4.34, 6.92], [3.32, 2.56, 3.94], [3.46, 9.43, 5.12], [4.52, 4.93, 8.83], [10.45, 1.58, 5.87], [6.3, 3.49, 7.96], [4.53, 9.43, 7.34], [2.08, 5.7, 6.98], [5.67, 7.02, 6.21], [7.47, 1.65, 5.57], [9.06, 4.11, 9.22]]}}, "density": {"method": "The volume that VASP's r²SCAN+rVV10 gave after the learned potential's quench.", "known_error": "It was 4% from the measured density (root mean square) in 45 oxide glasses and dense films.", "g_per_cm3": 6.67}, "thermal_conductivity": {"method": "Calculated by the harmonic theory of Allen and Feldman, in r²SCAN+rVV10 without spin, by our plane-wave PAW DFT code. That relaxed the cell's atoms again at its volume, to 0.003 eV/Å, and found its force constants by perturbation theory, at 500 eV and Γ. They were interpolated to 4×4×4 wavevectors, with the long-ranged forces of the Born charges. A mode's diffusivity sums its couplings to the others by the heat flux, and we gave that sum's delta function a Gaussian's standard deviation of 1.4 meV, which is four spacings of the lower half of the modes. The modes have Bose–Einstein statistics, and the structure is frozen at every temperature. Anharmonicity, the long free paths of sound waves, any electrons' heat and a film's interfaces are left out.", "known_error": "It usually reads low, and it failed its check on films. For about 55 bulk oxide glasses at room temperature, it gave a median 0.8 of the measured value, and 0.65 to 1.1 for eight in ten. About a quarter of those were measured as diffusivities, which we multiplied by our own heat capacities. For 19 oxide and nitride films the median was 0.8 too, but that range was 0.5 to 1.6, and it predicted the changes between one laboratory's films no better than assuming none. In–Zn and In–Ga–Zn oxides read 0.45 to 0.75, and no oxide of Hf or Zr could be checked. Other temperatures are nearly unchecked, and the cold values can be much lower still, as Si₃N₄'s was at 100 K.", "at_300_k_w_per_m_k": 0.858, "along_x_y_and_z_at_300_k_w_per_m_k": [0.846, 0.845, 0.883], "by_temperature_w_per_m_k": {"100 K": 0.353, "150 K": 0.529, "200 K": 0.67, "250 K": 0.778, "300 K": 0.858, "400 K": 0.961, "500 K": 1.02, "600 K": 1.06}}, "dielectric_response": {"method": "Perturbation theory in r²SCAN+rVV10 by our DFT code, on a shifted 2×2×2 mesh, with the ions' part from the harmonic modes at Γ. One soft mode can dominate that part in a cell.", "known_error": "These weren't themselves checked against measurements. In 356 oxide cells both constants were a median 2% above those of a method in VASP, whose static constant erred by about 25% against measured oxides. That one was 1.6 to 1.8 times too high for five of nine films with much La or Zr, and only 0.4 to 0.6 of the four highest measured constants, those of Nb₂O₅, SrTa₂O₆, LaLuO₃ and a bismuth borate.", "electronic_dielectric_constant": 4.32, "static_dielectric_constant": 15.1, "mean_born_charges_e": {"Al": 2.88, "Hf": 4.7, "N": -2.78, "O": -2.33}}, "run_times": ["r²SCAN+rVV10 relaxation, perturbation theory with a field and Allen–Feldman sums in our DFT code (100 atoms): 588 s on 16 vCPUs (AMD EPYC)."]}